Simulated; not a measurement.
{"formula": "C8H24As6BiN2RbS12", "space_group": "R-3", "property": "phonon spectrum", "method": {"name": "harmonic phonons by finite displacements in r²SCAN+rVV10", "program": "The DFT code for the forces and phonopy 4.13 for the interpolation, with our own scripts for the force constants and sums", "known_error": "In our tests of r²SCAN on insulators without moments, the highest optical frequency at Γ, without any longitudinal shift, was typically 1.3% from the measured one (91 crystals) and the entropy at 298 K 1.2% (62), with nine in ten within about 6 and 4%, but one soft polar mode was 30% too low."}, "notes": ["The force constants are from frozen waves at 2 distinct wavevectors, on a superlattice that is at least 14 Å across.", "The LO–TO splitting is from Born charges and ε∞ found by perturbation theory with r²SCAN.", "The sums over the modes are given whether or not the crystal survives to each temperature, and leave out anharmonicity and thermal expansion.", "An instability between the calculated wavevectors could be missed, as could a weak one to a uniform strain.", "The Debye temperature is that of a Debye spectrum with the same mean frequency, and can lie far from the usual one, which rests on the sound waves.", "The dispersion's lines are in the reciprocal axes of the conventional cell, and run from Γ up to the wave that doubles the primitive cell. A point with * is interpolated, which is least sure for the lowest branches, and can make a real mode imaginary. At ζ = 0 the longitudinal modes have their shift for that direction. Only the lowest and the highest modes are listed, and … stands for the rest.", "Wavevectors q are in the reciprocal axes of the conventional cell.", "The vibrations are calculated without spin–orbit coupling, which can shift them with such heavy atoms.", "The remaining notes are on the crystal's structure and ground state.", "Without spin–orbit coupling, the gap in r²SCAN+rVV10 of a compound of Pb, Bi or Po can be far wider than the real one, as it is in PbTe and Bi₂Te₃.", "With spin–orbit coupling a gap in r²SCAN+rVV10 is usually too narrow, so it needn't be nearer the real one than the gap without."], "caution": "Some of these results are doubtful; see the notes after them.", "structure": {"cell": {"a": 9.759, "c": 27.915}, "sites": [["Rb", "3a", 0, 0, 0], ["Bi", "3b", 0, 0, 0.5], ["C", "6c", 0, 0, 0.2565], ["C", "18f", 0.0317, 0.1574, 0.672], ["As", "18f", 0.0467, 0.2174, 0.1395], ["N", "6c", 0, 0, 0.3101], ["H", "18f", 0.0212, 0.1149, 0.2442], ["H", "18f", 0.021, 0.153, 0.6332], ["H", "18f", 0.0522, 0.8154, 0.3108], ["H", "18f", 0.088, 0.5725, 0.3495], ["S", "18f", 0.0202, 0.2462, 0.4412], ["S", "18f", 0.048, 0.2308, 0.903]], "relaxed_in": "r²SCAN+rVV10", "starting_structure": "a calculated one from the Materials Project"}, "values": {"has_imaginary_modes": null, "highest_frequency_cm-1": 3151, "optical_frequencies_at_gamma_cm-1": [35, 41, 41, 56, 65, 65, 65, 65, 67, 69, 71, 74, 74, 76, 76, 81, 81, 83, 92, 92, 99, 99, 102, 102, 111, 111, 116, 117, 117, 118, 118, 133, 138, 138, 139, 141, 141, 150, 156, 157, 157, 159, 159, 185, 185, 197, 206, 208, 218, 220, 223, 223, 236, 242, 245, 283, 283, 284, 284, 290, 290, 294, 298, 309, 309, 349, 349, 353, 353, 362, 366, 371, 371, 376, 376, 390, 390, 400, 400, 404, 407, 454, 455, 458, 458, 459, 459, 758, 758, 947, 950, 958, 958, 959, 959, 1078, 1078, 1081, 1081, 1083, 1083, 1190, 1190, 1191, 1191, 1296, 1296, 1298, 1298, 1298, 1309, 1439, 1439, 1439, 1439, 1440, 1441, 1446, 1446, 1452, 1452, 1453, 1453, 1461, 1461, 1473, 1473, 1492, 1496, 1497, 1497, 1499, 1499, 1503, 1513, 3034, 3034, 3034, 3034, 3036, 3038, 3043, 3044, 3131, 3132, 3133, 3133, 3134, 3134, 3145, 3145, 3147, 3147, 3149, 3150, 3150, 3150, 3150, 3151], "frequencies_at_zone_boundary_cm-1": {"q = (0, 1/2, 1)": [30, 32, 39, 42, 45, 47, 51, 55, 59, 61, 65, 65, 68, 72, 74, 79, 79, 81, 84, 85, 85, 87, 90, 93, 99, 100, 106, 108, 114, 117, 117, 117, 119, 119, 128, 129, 137, 138, 140, 140, 153, 155, 156, 159, 161, 163, 187, 190, 203, 207, 209, 215, 218, 221, 225, 239, 242, 243, 277, 282, 289, 289, 292, 294, 302, 303, 307, 310, 347, 350, 353, 355, 360, 364, 371, 373, 375, 376, 391, 395, 399, 403, 404, 408, 454, 455, 457, 457, 460, 460, 758, 758, 948, 949, 958, 958, 958, 959, 1078, 1078, 1081, 1082, 1082, 1083, 1189, 1189, 1191, 1192, 1296, 1297, 1297, 1298, 1301, 1304, 1439, 1439, 1439, 1440, 1441, 1441, 1445, 1445, 1451, 1452, 1453, 1453, 1464, 1468, 1469, 1471, 1493, 1494, 1496, 1496, 1499, 1500, 1508, 1511, 3033, 3033, 3034, 3034, 3037, 3037, 3044, 3044, 3132, 3132, 3133, 3134, 3134, 3134, 3145, 3146, 3146, 3147, 3150, 3150, 3150, 3150, 3150, 3150]}, "dispersion_cm-1": {"(ζ, 0, 0)": {"ζ = 0": [0, 0, 0, 35, 41, 41, 56, 65, 65, 65, 65, 67, 69, 71, 74, 74, 76, 79, 81, 81, "…", 3147, 3147, 3149, 3150, 3150, 3150, 3150, 3151], "ζ = 3/4*": [28, 31, 35, 37, 40, 46, 52, 54, 55, 57, 65, 68, 70, 71, 76, "…", 3149, 3150, 3150, 3150, 3150, 3151], "ζ = 3/2": [30, 32, 39, 42, 45, 47, 51, 55, 59, 61, 65, 65, 68, 72, 74, "…", 3150, 3150, 3150, 3150, 3150, 3151]}, "(ζ, ζ, 0)": {"ζ = 0": [0, 0, 0, 35, 41, 41, 56, 65, 65, 65, 65, 67, 69, 71, 74, 74, 76, 79, 81, 81, "…", 3147, 3147, 3149, 3150, 3150, 3150, 3150, 3151], "ζ = 1/3*": [35, 35, 38, 38, 45, 47, 49, 54, 60, 61, 63, 66, 69, 72, 75, "…", 3150, 3150, 3150, 3150, 3150, 3150], "ζ = 1/2": [30, 32, 39, 42, 45, 47, 51, 55, 59, 61, 65, 65, 68, 72, 74, "…", 3150, 3150, 3150, 3150, 3150, 3151]}, "(0, 0, ζ)": {"ζ = 0": [0, 0, 0, 35, 41, 41, 56, 65, 65, 65, 65, 67, 69, 71, 74, 74, 76, 76, 81, 81, 86, 92, 92, 99, "…", 3147, 3147, 3149, 3150, 3150, 3150, 3150, 3151], "ζ = 3/4*": [18, 18, 30, 33, 38, 38, 56, 58, 58, 63, 69, 69, 70, 72, 75, 75, 78, 78, 82, 82, 86, 90, 90, "…", 3147, 3147, 3149, 3150, 3150, 3150, 3150, 3151], "ζ = 3/2*": [27, 27, 30, 34, 34, 49, 52, 52, 53, 63, 70, 70, 70, 71, 76, 76, 80, 80, 85, 85, 86, 86, 87, "…", 3147, 3147, 3149, 3150, 3150, 3150, 3150, 3151]}}, "density_of_states": {"bin_width_cm-1": 200, "percent_of_modes": [30, 20, 5, 1, 4, 6, 4, 15, 0, 0, 0, 0, 0, 0, 0, 15]}, "mean_frequency_cm-1": 956, "mean_frequency_by_element_cm-1": {"Rb": 59, "Bi": 77, "C": 757, "As": 164, "N": 867, "H": 1670, "S": 217}, "debye_temperature_of_the_mean_frequency_K": 1833, "widest_gap_cm-1": 1520, "branch_groups": [{"branches": 40, "range_cm-1": [0, 144], "kinetic_energy_percent": {"S": 29, "As": 27, "C": 19}}, {"branches": 6, "range_cm-1": [150, 163], "kinetic_energy_percent": {"S": 65, "As": 30}}, {"branches": 9, "range_cm-1": [185, 225], "kinetic_energy_percent": {"S": 66, "H": 22}}, {"branches": 3, "range_cm-1": [232, 248], "kinetic_energy_percent": {"S": 86, "As": 14}}, {"branches": 10, "range_cm-1": [276, 311], "kinetic_energy_percent": {"H": 57, "S": 32}}, {"branches": 10, "range_cm-1": [346, 376], "kinetic_energy_percent": {"S": 45, "C": 24, "As": 16, "H": 15}}, {"branches": 6, "range_cm-1": [390, 410], "kinetic_energy_percent": {"S": 71, "As": 28}}, {"branches": 6, "range_cm-1": [454, 461], "kinetic_energy_percent": {"C": 48, "H": 39, "N": 13}}, {"branches": 2, "range_cm-1": [758, 758], "kinetic_energy_percent": {"C": 81, "H": 19}}, {"branches": 2, "range_cm-1": [947, 950], "kinetic_energy_percent": {"C": 41, "H": 30, "N": 29}}, {"branches": 4, "range_cm-1": [958, 959], "kinetic_energy_percent": {"C": 40, "H": 32, "N": 28}}, {"branches": 6, "range_cm-1": [1078, 1083], "kinetic_energy_percent": {"H": 82, "C": 18}}, {"branches": 4, "range_cm-1": [1189, 1192], "kinetic_energy_percent": {"H": 74, "C": 26}}, {"branches": 6, "range_cm-1": [1296, 1309], "kinetic_energy_percent": {"H": 46, "N": 31, "C": 23}}, {"branches": 12, "range_cm-1": [1439, 1453], "kinetic_energy_percent": {"H": 92}}, {"branches": 4, "range_cm-1": [1461, 1473], "kinetic_energy_percent": {"H": 97}}, {"branches": 8, "range_cm-1": [1492, 1513], "kinetic_energy_percent": {"H": 91}}, {"branches": 8, "range_cm-1": [3033, 3044], "kinetic_energy_percent": {"H": 98}}, {"branches": 6, "range_cm-1": [3131, 3134], "kinetic_energy_percent": {"H": 90}}, {"branches": 10, "range_cm-1": [3145, 3151], "kinetic_energy_percent": {"H": 90}}], "zero_point_energy_meV_per_atom": 177.7, "vibrational_free_energy_meV_per_atom": {"50 K": 177, "100 K": 175, "200 K": 164, "298 K": 148, "600 K": 74, "1000 K": -66}, "vibrational_entropy_J_per_K_mol_atoms": {"50 K": 2.6, "100 K": 6.6, "200 K": 13.2, "298 K": 18.1, "600 K": 28.7, "1000 K": 38.2}, "isochoric_heat_capacity_J_per_K_mol_atoms": {"50 K": 4.1, "100 K": 7.6, "200 K": 11.3, "298 K": 13.2, "600 K": 17.2, "1000 K": 20.2}, "isochoric_specific_heat_at_298_K_J_per_g_K": 0.557, "mean_on_site_force_constant_N_per_m": {"Rb": 23, "Bi": 104, "C": 862, "As": 180, "N": 811, "H": 231, "S": 112}, "rms_displacement_along_one_axis_at_298_K_Å": null, "rms_displacement_along_one_axis_at_0_K_Å": null, "rms_displacement_by_axis_at_298_K_Å": null}, "ground_state": {"method": "r²SCAN+rVV10", "program": "dft", "energy_above_hull_meV_per_atom": 51, "magnetic_order": "none"}, "notes_on_the_results": {"notes": ["The mode of 35 cm⁻¹ at Γ is within the calculation's noise of zero, and so might be imaginary.", "The optical frequencies at Γ are without the shift of the longitudinal modes, which takes none above the highest.", "The zone's boundary is listed only where a wave doubles the cell. The softest mode there has 34% of its kinetic energy on Rb, 26% on S, 20% on As and 17% on Bi. Rb moves furthest.", "A mode at Γ or on the zone's boundary is too soft, beside the calculation's noise, to be sure of its frequency or that it's real, so the displacements are unsettled and may be far off, and the sums at 50 to 200 K are less sure than the rest."]}, "run_times": {"this_property": ["r²SCAN+rVV10 single point, 142 runs: from 13 s (54 atoms, 36 k-points) to 2.4 min (108 atoms, 18 k-points) on 16 vCPUs, summing to 2.5 h.", "r²SCAN DFPT permittivity and Born charges with their ground state (54 atoms, 25 k-points, further k-points of its own for the field's response): 56 s on 16 vCPUs (Intel Xeon).", "phonopy, phonon spectrum and thermal properties from given force constants (54 atoms): 21 s on 4 vCPUs (AMD EPYC).", "phonopy, phonon density of states from given force constants (54 atoms): 8 s on 4 vCPUs (AMD EPYC).", "phonopy, phonon dispersion from given force constants (54 atoms): 2 s on 4 vCPUs (AMD EPYC).", "Together these used 40 vCPU-hours."]}}